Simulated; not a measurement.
{"formula": "ScAl2CON", "space_group": "R-3m", "property": "orbital make-up of the electronic states", "method": {"name": "r²SCAN, with Löwdin's projections of the states", "program": "our DFT code", "known_error": "In our tests on 61 crystals, our DFT code and VASP agreed within 0.05 eV on a centre and 1 point on a share nine times in ten, but another choice of orbitals often changes a share by 10 to 60% of itself, and typically moves a centre by 0.1 eV, or by 0.3 for an early metal's d and 0.7 for a metal's p."}, "notes": ["Our DFT code projects the states on free atoms' orbitals, made orthogonal by Löwdin's method, and our own script averages over energy, so counts and shares are approximate.", "A shell's centre is the mean energy of the middle 80% of its filled states, over all its element's atoms, and its marks are the means around their 10% and 90% points. Its count includes its share of the bonds, so a formally empty shell has one too.", "Energies are from the valence-band top, and states are counted down to −12 eV. A shell may have gaps between its marks, so its centre is a mean and needn't be a level. Weight in a distant band can pull a mark far out, and the centre too.", "The shares of the highest filled and the lowest empty state are means over any states that are degenerate with them. Those within 0.3 eV can differ, since a flatter band nearby can outweigh that state.", "The rest of the states lies in shells that aren't named, such as most elements' outer s, or in no orbital, as between the atoms. Most metals' empty p shells aren't projected on, so their neighbours' counts and shares take in part of that weight.", "The d shell of Sc is wide enough to take in part of the neighbours' states, so its weight in the filled states can be too high."], "caution": "Some of these results are doubtful; see the notes after them.", "structure": {"cell": {"a": 3.226, "c": 44.404}, "sites": [["Sc", "3a", 0, 0, 0], ["Sc", "3b", 0, 0, 0.5], ["Al", "6c", 0, 0, 0.1172], ["Al", "6c", 0, 0, 0.2686], ["C", "6c", 0, 0, 0.1996], ["O", "6c", 0, 0, 0.3104], ["N", "6c", 0, 0, 0.0734]], "relaxed_in": "r²SCAN", "starting_structure": "a calculated one from the Materials Cloud three-dimensional crystals database, as copied in the data set Massive Atomic Diversity"}, "values": {"filled_shells": {"Sc 3d": {"electrons_per_atom": 1.4, "centre_eV": -4.94, "lower_mark_eV": -9.1, "upper_mark_eV": -1.7}, "Al 3p": {"electrons_per_atom": 1.1, "centre_eV": -5.92, "lower_mark_eV": -11.0, "upper_mark_eV": -2.1}, "C 2p": {"electrons_per_atom": 3.8, "centre_eV": -2.71, "lower_mark_eV": -5.6, "upper_mark_eV": -1.2}, "O 2p": {"electrons_per_atom": 5.0, "centre_eV": -6.69, "lower_mark_eV": -8.4, "upper_mark_eV": -5.1}, "N 2p": {"electrons_per_atom": 4.6, "centre_eV": -5.17, "lower_mark_eV": -7.5, "upper_mark_eV": -3.5}}, "shares_within_0.3_eV_of_the_valence_band_top_percent": {"C 2p": 87, "Al 3p": 6, "Sc 3d": 3, "the rest": 4}, "shares_within_0.3_eV_of_the_conduction_band_bottom_percent": {"Sc 3d": 84, "O 2p": 8, "Al 3p": 1, "N 2p": 1, "C 2p": 1, "the rest": 4}, "shares_of_the_highest_filled_state_percent": {"C 2p": 91, "Al 3p": 5, "the rest": 3}, "shares_of_the_lowest_empty_state_percent": {"Sc 3d": 83, "O 2p": 6, "Al 3p": 5, "C 2p": 1, "the rest": 5}}, "ground_state": {"method": "r²SCAN", "program": "our DFT code", "energy_above_hull_meV_per_atom": 24, "magnetic_order": "none"}, "notes_on_the_results": {"notes": ["What a shell has below the lowest energy that is counted, as in the 2s bands of N, O and F, is left out, so its count can be short. That limit may run through a band here, so the marks and centres of Al 3p may depend on it.", "The remaining notes are on the crystal's structure and ground state.", "In r²SCAN, a gap as narrow as this crystal's is often half the real one, or less."]}, "run_times": {"this_property": ["Our DFT code, r²SCAN single point with density of states (12 atoms, 11×11×11 k-mesh, 20×20×20 k-mesh for the density of states): 19 s on 16 vCPUs (AMD EPYC)."]}}